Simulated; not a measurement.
{"formula": "RbAgCu2I4", "space_group": "I222", "property": "refractive index and optical absorption", "method": {"name": "r²SCAN+rVV10 by independent particles, moved to HSE06's gap, without excitons, local fields, phonons or spin–orbit coupling", "program": "dft", "known_error": "In our tests on 54 crystals with direct gaps over 1.2 eV, it missed the refractive index measured below the gap by 3% on average, while Abbe numbers were about a quarter too high, and absorption near the edge was often only half the measured."}, "notes": ["If p, d or f levels of I form a band edge, spin–orbit coupling mixes them, which can brighten a weak or forbidden transition, though not one that parity forbids.", "The onsets share the error of HSE06's gap. In our tests on 80 compounds of Cu or Ag, HSE06 missed the measured gap by 0.35 eV on average, and was usually too narrow.", "The remaining notes are on the crystal's structure and ground state.", "r²SCAN binds monovalent Cu in halides too weakly against divalent Cu and the metal, by 0.3 to 0.5 eV for each Cu atom in our tests against measurement. So it makes the real CuCl, CuBr and CuI unstable, and halides with less Cu too stable.", "r²SCAN+rVV10 puts Cu's and Ag's filled d levels too high, so such a compound's gap is typically 1 to 2 eV too narrow, and can close."], "caution": "Some of these results are doubtful; see the notes after them.", "structure": {"cell": {"a": 7.391, "b": 8.627, "c": 8.745}, "sites": [["Rb", "2a", 0, 0, 0], ["Ag", "2c", 0, 0, 0.5], ["Cu", "4j", 0, 0.5, 0.1435], ["I", "8k", 0.247, 0.1793, 0.3226]], "relaxed_in": "r²SCAN+rVV10", "starting_structure": "a calculated one from the Alexandria database"}, "values": {"refractive_index_at_long_wavelengths": 2.05, "electronic_permittivity": 4.19, "refractive_index_at_589_nm": 2.13, "refractive_index_at_589_nm_by_polarisation": {"along a": 2.21, "along b": 2.1, "along c": 2.08}, "birefringence_at_long_wavelengths": 0.12, "birefringence_at_589_nm": 0.124, "abbe_number": 17, "onset_of_direct_absorption_at_1_per_μm_eV": 3.88, "onset_above_band_gap_eV": 0.44, "onset_of_direct_absorption_at_10_per_μm_eV": 3.96, "direct_absorption_at_589_nm_per_μm": 0, "efficiency_of_an_ideal_solar_cell_0.5_μm_thick_by_direct_absorption_percent": 0.1}, "ground_state": {"method": "r²SCAN+rVV10", "program": "dft", "energy_above_hull_meV_per_atom": 71, "magnetic_order": "none"}, "notes_on_the_results": {"notes": ["Every transition is moved up by 0.96 eV, which makes the least direct gap 3.88 eV, as in HSE06. The band gap in HSE06 is 3.44 eV, and without phonons nothing is absorbed between the two.", "The transition across r²SCAN+rVV10's least direct gap, at Γ, is weak: its Kane energy 2|p|²/m is 0.45 eV, as a mean over polarisations (0.00 along a, 0.00 along b and 1.3 along c). The first transition at that point whose mean Kane energy is 1 eV or more lies 0.86 eV higher. But absorption is strong just above that gap, so the transition across the least direct gap doesn't describe the edge.", "The polarisations' onsets lie close together: their spread, from where one reaches 1 per μm to where all do, is 0.06 eV.", "Up to 11 eV, the mean ε₂, smoothed by 0.1 eV, has peaks of 3.3 at 4.1 eV, 4.9 at 5.5 eV, 5.7 at 6.6 eV and 5.4 at 8.6 eV.", "Spin–orbit coupling, which is left out, narrows the least direct gap by 0.16 eV, and may move the onsets by as much."]}, "run_times": {"this_property": ["HSE06 single point with band energies (8 atoms, 32 k-points, bands at 2 k-points): 17 s on 16 vCPUs (AMD EPYC).", "r²SCAN+rVV10 single point with independent-particle optics (8 atoms, 4×4×4 k-mesh, 115 bands, k·p interpolation between the k-points): 1.9 min on 4 vCPUs (Intel Xeon).", "r²SCAN+rVV10 single point with independent-particle optics (8 atoms, 4×4×4 k-mesh, 1 k-point for the optics, 20 empty bands): 69 s on 4 vCPUs (Intel Xeon).", "Together these used 17 vCPU-minutes."]}}